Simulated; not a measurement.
{"step": "CH3OH* → CH3* + OH*", "covered_by": "hfac*, 3 in the cell, or 1.7 a nm²", "abbreviations": {"hfac": "hexafluoroacetylacetonate, C5HO2F6"}, "face": "Rh(211)", "about": "Part of a network of reactions for the thermal atomic layer deposition of Rh on itself. The slab was cut from the crystal at rev-vdW-DF2's lattice (a = 3.811 Å), and is 8.4 Å thick, with its lowest 50% of atoms held. It has (111) terraces three atoms wide, between (100) steps. In rev-vdW-DF2's tests of this slab with Cl, CO and an adatom, a finer k-mesh than the energies' moved an energy of adsorption by up to 0.02 eV (1.3%), a wider cell (where the site was the same) by 0.006 eV (0.4%), and more held layers by 0.03 eV (1.7%), where the percentages are of those energies' mean size. The clean slab has no moment in rev-vdW-DF2, but r²SCAN+rVV10 has a magnetic state that is 2 meV an atom lower, which isn't used.", "method": "Plane-wave PAW DFT in our DFT code. rev-vdW-DF2 made the structures and vibrations, from starts that learned potentials proposed, and r²SCAN+rVV10, optB88-vdW and RPBE are single points on those structures. optB88-vdW is close kin to rev-vdW-DF2, so their agreement shows little. RPBE has no dispersion, so it binds large fragments too weakly, to the slab and to each other. A star marks what is adsorbed. Energies are electronic, with no zero-point energy unless they say so. PET-MAD ran with D3 dispersion. The slab is Rh120, with its lowest 60 atoms held, in a cell of 1.78 nm² by 27.5 Å, with a dipole correction. Its k-mesh is 2×2 shifted for structures and 2×2 shifted for energies, which are extrapolated from a Gaussian smearing of 0.2 eV. Each energy had a search for lower electronic states. rev-vdW-DF2's also tested for a magnet, and the other methods have spin only where it found one. In a bond or a structure the slab's atoms are marked (s) and the layer's (l), and z is from the slab's highest atom under the layer alone. Atoms count as bonded within 1.22 times the sum of their covalent radii plus 0.1 Å, and hollows of different stacking aren't told apart. Wavenumbers are with the slab held still, so by the reduced mass the stretch of a bond to one of its atoms is too low, by up to about half where that atom is much the lighter. The layer is held still too, so the stretch of a heavy atom's bond to one of its light atoms can be several times too low. The layer's copies are spectators, and whatever the equation names is added to them. Every structure has that same count, which stay whole on the slab but are arranged anew, and its energy is taken against the layer alone, as its own search arranged it, which needn't be the lowest way. What is added can squeeze the spectators into the rest of a small cell, which can cost more than on a wide face at this coverage. Only a metal atom that is added, bare or in a complex, may bond to spectators, and not if one of its ligands is their like. Any other bond to one counts as another species, and so as another step. Whether such a layer would form, or last at a process's temperature, isn't tested here. Each reactant and product is at its lowest found, in a cell of its own with the whole layer.", "the_layer_alone_in_rev-vdW-DF2": {"copies_by_their_bonds": {"C to 1 Rh (×2); O to 1 Rh (×2)": 3}}, "search": "The learned potential PET-MAD began 18 scans and 40 guesses with the bonds half made, tried tops in 112 further arrangements of the spectators, and refined the lowest. DFT tried 2 of its lowest paths, and a lower one may exist. Moves between sites, of the spectators too, are taken to be faster than the step.", "known_errors": ["Against 15 barriers of small molecules on Ru, Rh, Ir and NiAl, derived from measurements (three are those of functionals that match molecular beams, one of them RPBE), the mean absolute error was 0.41 eV (46% of the mean size) in rev-vdW-DF2, 0.50 (55%) in r²SCAN+rVV10, 0.35 (39%) in optB88-vdW and 0.16 (18%) in RPBE. On average rev-vdW-DF2 put the 7 from the gas 0.56 eV (77%) too low, the 5 splittings on the surface 0.29 eV (31%) too low and the 3 recombinations 0.28 eV (22%) too high. In rev-vdW-DF2, 29 differences between them of over 0.2 eV (0.87 on average) were 58% off, and 86% had the right sign. So rev-vdW-DF2 missed our pass mark (0.2 eV and 25%, with differences under 50% off and 85% right in sign). RPBE met it. Trends between faces are barely tested. No measured case had a halogen, a precursor or a large ligand, or was on Mo or a silicide.", "That check is of clean faces. Among spectators only two values were checked, water's binding among O on Ru and CO's barrier to burning among O on Rh (with 0.44 of a layer, against the measured 0.5), and the mean absolute error was 0.18 eV (20% of the mean size) in rev-vdW-DF2, 0.33 (37%) in r²SCAN+rVV10, 0.18 (21%) in optB88-vdW and 0.27 (30%) in RPBE. These are too few for a pass.", "A lower arrangement may exist. A fragment that is no step's reactant has seldom had such a start.", "Of 161 random states and tops on covered faces, a search twice as long from another seed found one lower by over 0.1 eV for 29 (18%), by 1.12 eV at most, and only a higher one for 25. It found one for 1 of the 2 that had none.", "In 14 random cases with no spin in the narrower cells, VASP's r²SCAN+rVV10 gave the saddles' heights over their two ends within 0.008 eV of this program's on average (1.0% of their mean size), and 0.04 eV at worst."], "outcome": "The top is a saddle that was converged on DFT's forces, with a negative curvature along its mode. DFT relaxations from its two sides gave the structures before and after it. Those could stop at 0.05 eV/Å, so either may be a shelf and no true minimum.", "top_above_the_reactants_eV": {"covered": {"rev-vdW-DF2": 1.48, "r²SCAN+rVV10": 1.54, "optB88-vdW": 1.5, "RPBE": 1.57, "range": "0.09 eV, 6% of their mean size (0.06 eV without RPBE)"}, "clean": {"rev-vdW-DF2": 1.37, "r²SCAN+rVV10": 1.45, "optB88-vdW": 1.34, "RPBE": 1.6}}, "top_above_the_free_molecule_eV": {"covered": {"rev-vdW-DF2": 0.26, "r²SCAN+rVV10": 0.15, "optB88-vdW": 0.19, "RPBE": 1.09, "range": "0.94 eV, 222% of their mean size (0.11 eV without RPBE)", "signs": "agree"}, "clean": {"rev-vdW-DF2": 0.55, "r²SCAN+rVV10": 0.47, "optB88-vdW": 0.48, "RPBE": 1.39}}, "top_above_the_products_eV": {"covered": {"rev-vdW-DF2": 2.07, "r²SCAN+rVV10": 2.22, "optB88-vdW": 2.01, "RPBE": 2.13, "range": "0.21 eV, 10% of their mean size (0.21 eV without RPBE)"}, "clean": {"rev-vdW-DF2": 2.27, "r²SCAN+rVV10": 2.5, "optB88-vdW": 2.19, "RPBE": 2.39}}, "reaction_energy_eV": {"covered": {"rev-vdW-DF2": -0.59, "r²SCAN+rVV10": -0.68, "optB88-vdW": -0.5, "RPBE": -0.56, "range": "0.18 eV, 31% of their mean size (0.18 eV without RPBE)", "signs": "agree"}, "clean": {"rev-vdW-DF2": -0.9, "r²SCAN+rVV10": -1.05, "optB88-vdW": -0.85, "RPBE": -0.79}}, "rise_of_the_top_from_the_clean_face_eV": {"rev-vdW-DF2": -0.28, "r²SCAN+rVV10": -0.31, "optB88-vdW": -0.29, "RPBE": -0.3, "range": "0.03 eV, 10% of their mean size (0.03 eV without RPBE)", "signs": "agree"}, "rates": {"about": "By transition-state theory, at kT/h over the highest in free energy of the top and the two sides, with no tunnelling, diffusion or count of equivalent paths. Where two fragments meet, a constant is per site, and is to be multiplied by both coverages. The adsorbate's atoms vibrate harmonically on a rigid slab, with imaginary modes and those under 50 cm⁻¹ raised to that, which understates the entropy of what is loosely bound. They leave out the layer's own vibrations and the entropy of its arrangements.", "°C": [200, 300, 400], "forward": {"rev-vdW-DF2_zero_point_change_to_the_top_eV": -0.13, "rev-vdW-DF2_prefactor_over_the_top_at_300_°C_per_s": "1.3e+13", "log10_rate_constant_per_s": {"rev-vdW-DF2": [-1.4, 1.2, 3.1], "r²SCAN+rVV10": [-2.0, 0.7, 2.6], "optB88-vdW": [-1.6, 1.1, 2.9], "RPBE": [-2.3, 0.5, 2.4], "range": [0.9, 0.7, 0.7], "range_without_RPBE": [0.6, 0.5, 0.5]}}, "backward": {"rev-vdW-DF2_zero_point_change_to_the_top_eV": 0.03, "rev-vdW-DF2_prefactor_over_the_top_at_300_°C_per_s": "2.4e+13", "log10_rate_constant_per_s": {"rev-vdW-DF2": [-9.0, -5.1, -2.3], "r²SCAN+rVV10": [-10.6, -6.4, -3.5], "optB88-vdW": [-8.3, -4.5, -1.8], "RPBE": [-9.6, -5.6, -2.7], "range": [2.3, 1.9, 1.7], "range_without_RPBE": [2.3, 1.9, 1.7]}}, "from_the_gas": {"about": "Of an ideal gas that is trapped at every collision, and then either leaves or takes this step, on 15 sites a nm². It assumes a free way to where the path begins, which may be a ready hole in the layer, so the real chance may be orders of magnitude lower.", "collisions_per_site_and_s_at_10_Pa": [14000.0, 13000.0, 12000.0], "log10_chance_per_collision_if_the_way_in_is_free": {"rev-vdW-DF2": [-5.9, -5.3, -4.9], "r²SCAN+rVV10": [-4.7, -4.3, -4.0], "optB88-vdW": [-5.1, -4.7, -4.3], "RPBE": [-14.7, -12.6, -11.1], "range": [10.0, 8.3, 7.1], "range_without_RPBE": [1.2, 1.0, 0.9]}}}, "in_rev-vdW-DF2": {"apart": {"CH3OH*": "O to 1 Rh", "CH3*": "C to 2 Rh; H to 1 Rh", "OH*": "O to 2 Rh"}, "along_the_path": {"before": {"eV_against_the_top_on_the_structures_mesh": -1.32, "parting_C1–O5_Å": 1.46, "bonded": "O to 2 Rh"}, "top": {"eV_against_the_top_on_the_structures_mesh": 0.0, "parting_C1–O5_Å": 1.92, "bonded": "C to 1 Rh; O to 2 Rh"}, "after": {"eV_against_the_top_on_the_structures_mesh": -1.53, "parting_C1–O5_Å": 2.91, "bonded": "C to 2 Rh; H to 1 Rh; O to 2 Rh"}}, "at_the_top": {"bonds_to_the_slab_Å": {"C1–Rh(s)": [2.47], "O5–Rh(s)": [2.12, 2.14]}, "own_bonds_Å": {"C1–H2": 1.1, "C1–H3": 1.09, "C1–H4": 1.09, "O5–H6": 0.98}, "bader_charge_e": -0.03, "bader_charges_e": {"C1": 0.03, "H2": 0.1, "H3": 0.09, "H4": 0.09, "O5": -0.93, "H6": 0.59}, "work_function_eV": {"the_layer_alone": 5.8, "with_it": 5.49}, "wavenumbers_cm-1": "562i 53 90 137 205 228 370 637 690 819 939 1135 1344 1374 2937 3092 3165 3528", "to_the_nearest_spectators_Å": ["H6–F(l) 2.04", "H2–O(l) 2.47", "H4–F(l) 3.16"], "structure_Å": "C1 0.00 0.00 2.42; H2 -0.23 1.01 2.06; H3 0.67 0.00 3.27; H4 -0.84 -0.70 2.47; O5 1.19 -1.22 1.52; H6 2.09 -0.95 1.78; Rh(s) 0.49 0.11 0.00; Rh(s) 1.04 -2.60 -0.08; F(l) 3.60 -0.30 3.00; O(l) 0.30 3.41 1.83; F(l) -3.50 -2.36 2.13"}}, "notes": ["Some of the clean face's values are from a cell of another width."], "doubts": ["The barrier to getting through the layer from the gas has no estimate here, and may be what limits this step."], "run_times": ["a search for a fragment's layers with the learned potential PET-MAD (218 atoms): 7,872 s on 16 vCPUs (AMD EPYC).", "anneals by molecular dynamics, and relaxations with a learned potential, and not DFT (162 atoms): 142 s on one shared H100.", "relaxations with a learned potential, and not DFT (162 atoms): 3 s on one shared H100.", "rev-vdW-DF2 relaxation of a slab in our DFT code, 5 runs (162 atoms): 279 to 812 s each on 16 vCPUs (AMD EPYC).", "rev-vdW-DF2 single point on a slab in our DFT code, with a search for lower electronic states, 3 runs (162 to 168 atoms): 86 to 798 s each on 16 vCPUs (AMD EPYC).", "a search for a fragment's poses with the learned potential PET-MAD (126 atoms): 472 s on 16 vCPUs (AMD EPYC).", "a search for a step's saddles with the learned potential PET-MAD, 2 runs (126 to 168 atoms): 2,398 to 4,523 s each on 16 vCPUs (AMD EPYC).", "a search for a fragment's poses among spectators with the learned potential PET-MAD (168 atoms): 937 s on 16 vCPUs (AMD EPYC).", "rev-vdW-DF2 search for a saddle and its ends in our DFT code, with the learned potential PET-MAD choosing the steps (168 atoms): 4,551 s on 16 vCPUs (Intel Xeon).", "r²SCAN+rVV10 single point on a slab in our DFT code, with a search for lower electronic states, 2 runs (162 to 168 atoms): 382 to 538 s each on 16 vCPUs (AMD EPYC).", "optB88-vdW single point on a slab in our DFT code, with a search for lower electronic states, 2 runs (162 to 168 atoms): 146 to 151 s each on 16 vCPUs (AMD EPYC).", "RPBE single point on a slab in our DFT code, with a search for lower electronic states, 2 runs (162 to 168 atoms): 92 to 114 s each on 16 vCPUs (AMD EPYC).", "rev-vdW-DF2 force constants of an adsorbate by finite differences in our DFT code (168 atoms): 4,100 s on 16 vCPUs (Intel Xeon)."]}